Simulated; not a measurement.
{"formula": "HfO2", "space_group": "Pca2_1", "property": "point defect", "of": {"defect": "interstitial Ar"}, "method": {"name": "HSE06 supercell at one k-point, with the atoms relaxed from where r²SCAN left them after a search in PBEsol, and corrected for its size, with r²SCAN's changes of energy in a larger supercell of 192 atoms", "program": "VASP 6.6.1, with our DFT code for the band gap and the permittivities, and pydefect 0.10.1 for the correction", "known_error": "This sort of defect wasn't checked systematically, but donors' levels deeper than 0.1 eV were 0.3 eV from measured ones on average, and anion vacancies' 0.5 eV; those tests had no larger supercell and no relaxation in the hybrid. This method failed a later check on impurities of many sorts, though it would have passed without the cases in Ge. It missed 11 of 52 measured levels, and we allowed at most a fifth. With each missed one put at a band edge, it was off by 17% of the gap on average, and a guess of mid-gap by 24%. That leaves out 54 more, which it hadn't settled or hadn't been run for. Of the 33 in hosts other than Ge it missed 2, and was off by 9%, against that guess's 24%."}, "notes": ["Charges from +4 to −2 were calculated, in a supercell of 96 atoms whose images lie 10.5 Å apart. There, at one mean-value k-point, away from Γ, VASP relaxed 33 defect structures with PBEsol, and then, with r²SCAN, the best at each charge that the defect held. A relaxation stops, often at its first step in the second functional, once it is predicted to gain under 4 meV more in the first or 8 meV in the second, and that gain is counted. One that runs out of steps may have up to 50 meV left. The size correction (after Kumagai and Oba) uses a static permittivity of 19 to 24 by axis.", "VASP then relaxed the perfect cell and seven of the defect's structures in HSE06, on the same lattice. The perfect cell's atoms moved by up to 0.01 Å, which gained 0.02 eV, and the defect's structures were given the same moves beforehand. The valence-band top is the perfect cell's highest level, moved by r²SCAN's step from its k-point to the true top, and the gap of 6.1 eV is HSE06's by our DFT code. These values leave out spin–orbit coupling, which narrows the ground state's gap by 0.05 eV.", "The remaining notes are on the crystal's structure and ground state.", "The gap in r²SCAN is typically 20 to 30% too narrow, by our tests."], "caution": "Some of these results are doubtful; see the notes after them.", "structure": {"cell": {"a": 5.247, "b": 5.031, "c": 5.06}, "sites": [["Hf", "4a", 0.0325, 0.233, 0], ["O", "4a", 0.133, 0.43, 0.3602], ["O", "4a", 0.2321, 0.9611, 0.7499]], "relaxed_in": "r²SCAN", "starting_structure": "a calculated one from the Materials Project"}, "values": {"host_band_gap_eV": 6.08, "stable_charges": [4, 3, 2, 0, -2], "further_charges_may_be_stable": true, "transition_levels": [{"charges": "+4/+3", "above_valence_band_eV": 0.44, "below_conduction_band_eV": 5.64}, {"charges": "+3/+2", "above_valence_band_eV": 0.85, "below_conduction_band_eV": 5.24}, {"charges": "+2/0", "above_valence_band_eV": 1.44, "below_conduction_band_eV": 4.65}, {"charges": "0/-2", "above_valence_band_eV": 5.07, "below_conduction_band_eV": 1.01}]}, "ground_state": {"method": "r²SCAN", "program": "our DFT code", "energy_above_hull_meV_per_atom": 20, "magnetic_order": "none"}, "notes_on_the_results": {"notes": ["Where this defect is positive or negative, the Ar atom itself probably stays neutral, and the carriers lie mostly on the host's atoms, so those levels aren't Ar's own. It wasn't tested whether the same distortion would hold them without the Ar, and no barrier to it was calculated.", "With r²SCAN, VASP also relaxed the states that are stable or nearly so in a larger supercell, of 192 atoms whose images lie 14.3 Å apart, and corrected them likewise. That changed their energies by +0.17 eV at +4, +0.14 eV at +3, +0.07 eV at +2, −0.04 eV at +1, −0.10 eV at 0, −0.13 eV at −1 and −0.21 eV at −2. HSE06 wasn't run in that cell, and its energies at those charges are given the same changes.", "As the Fermi level rises through the gap, the defect's charge goes from +4 to +3, then +2, then 0, then −2. (+4/+3) lies 0.44 eV above the valence-band top and 5.64 eV below the conduction-band bottom. (+3/+2) lies 0.85 eV above the valence-band top and 5.24 eV below the conduction-band bottom. (+2/0) lies 1.44 eV above the valence-band top and 4.65 eV below the conduction-band bottom. It takes more than one electron at once (negative U), and there the charge +1 lies 0.20 eV higher. (0/−2) lies 5.07 eV above the valence-band top and 1.01 eV below the conduction-band bottom. It takes more than one electron at once, but there the charge −1 lies 0.01 eV higher, so near that a negative U isn't shown.", "Counting from the valence-band top, the study from r²SCAN's energies, in the same gap, has (+4/+3) at 0.12 eV; (+3/+2) at 0.90 eV; (+2/0) at 1.36 eV; (0/−1) at 4.97 eV; (−1/−2) at 5.01 eV.", "At a charge of 0, it has 3 Hf at 2.40 to 2.56 Å and 8 O at 2.40 to 2.79 Å, and one O atom has moved 1.2 Å away from it. At a charge of −2, it has 8 O at 2.39 to 2.82 Å and 3 Hf at 2.43 to 2.56 Å, and one O atom has moved 1.3 Å away from it. At a charge of +2, it has 4 Hf at 2.44 to 2.81 Å and 9 O at 2.46 to 2.94 Å, and one O atom has moved 1.9 Å away from it. At a charge of +3, with one unpaired electron and 83% of the atoms' spin on two O, it has 3 Hf at 2.45 to 2.65 Å and 9 O at 2.56 to 2.90 Å, and one O atom has moved 2.4 Å away from it. At a charge of +4, it has 3 Hf at 2.45 to 2.68 Å and 8 O at 2.50 to 2.93 Å, and one O atom has moved 1.6 Å away from it.", "The defect's own relaxation in HSE06 gained 0.08 eV at +4, 0.12 eV at +3, 0.06 eV at +2, 0.02 eV at +1, 0.02 eV at 0, 0.02 eV at −1 and 0.03 eV at −2.", "The following capture's numbers are only for information, and aren't settled, since one of its two states isn't counted as stable. At a charge of +2 the defect can capture an electron from the conduction-band bottom, which frees 4.44 eV. The atoms then rearrange, by 18.0 amu^½ Å in mass-weighted distance, and give 4.07 eV to phonons, so the emission peaks at 0.38 eV. Of that relaxation, 0.28 eV is the correction for the cell's size, mostly for the ions' polarisation beyond it. The motion and its forces are only those within the cell. An atom moves by 1.5 Å or more, so that distance is too long if a like site lies nearer. By the forces that set off that motion, the phonons' mean energy is 14 meV, and so the Huang–Rhys factor is 297. That makes the band 0.56 eV wide at half its height in the cold, and 1.09 eV at 300 K. The two states' parabolas cross 0.01 eV up, which is the classical barrier to capture without light. Any error in HSE06's gap passes into these energies. This capture is at the level (+2/+1), 1.64 eV above the valence-band top and 4.44 eV below the conduction-band bottom. That isn't among the levels above, since the state at a charge of +1 misses being stable by 0.20 eV where it comes nearest. In that state, with one unpaired electron and 89% of the atoms' spin on two O, it has 8 O at 2.40 to 2.81 Å and 3 Hf at 2.42 to 2.59 Å, and one O atom has moved 1.3 Å away from it.", "Each charge's spin was chosen at a k-point that splits degenerate levels, and in PBEsol unless another came close there, so a higher one may be the true one. Only its likeliest places were calculated, so a lower one may have been missed. At a charge of +3 it has pushed one O so far that it may have taken that atom's site, and left that atom as the interstitial. The two may then cost less apart. Only the nearest neighbours are listed, so longer bonds may be left out.", "In the study in r²SCAN, the last hole at a charge of +4 is bound hardly more deeply, if at all, than one that traps itself in the perfect crystal, which gains 0.57 eV with its self-interaction avoided. So it may belong or pass to the host, and that charge may not be stable. HSE06 often makes so wide a gap too narrow, by a few tenths of an eV or, in the widest, by over 2 eV, so levels may lie further from one edge or both than is given, and one just inside the true gap may be missed.", "The functionals r²SCAN, HSE06 and DD-RSH-CAM agree that this defect can turn positive (a donor level) or negative (an acceptor level), but not on its charges: in r²SCAN it is stable at a charge of +4, +3, +2, 0, −1 and −2; in HSE06 and DD-RSH-CAM at +4, +3, +2, 0 and −2. A level counts here however deep it is, and needn't dope the crystal. Further charges may be stable in HSE06 and DD-RSH-CAM. Of the levels that can be compared, (+4/+3) differs most: r²SCAN, HSE06 and DD-RSH-CAM put it 2%, 7% and 16% of the way up their gaps, and differ by 14% of the gap. These results aren't independent: each hybrid starts from r²SCAN's structures and spins and tries no other charge, and r²SCAN takes HSE06's band edges.", "Across a series of dopants between the atoms in this crystal, r²SCAN and HSE06 mostly agree on the trend of the levels that both give as values. Among 16 dopants, 75 pairs of those levels have the same charges and lie at least 5% of the gap apart in some functional, and both put 74 of these pairs in the same order. That leaves out any level that one of them doesn't settle, on which they may agree less. On whether a dopant can turn positive, negative, both or neither anywhere in the gap, they agree for 17 of the 17 whose stable charges both give. DD-RSH-CAM has too few of those levels to be compared.", "The remaining notes are on the crystal's structure and ground state.", "The crystal lies 20 meV per atom above another structure of this formula, a measured one (COD 1528988) in space group P2_1/c."]}, "run_times": {"this_property": ["Our DFT code, r²SCAN single point (12 atoms, 96 k-points): 13 s on 4 vCPUs (AMD EPYC).", "Our DFT code, HSE06 single point with band energies (12 atoms, 36 k-points, bands at 10 k-points): 60 s on 16 vCPUs (AMD EPYC).", "Our DFT code, r²SCAN single point with band energies (12 atoms, 128 k-points, bands at 4 k-points): 17 s on 4 vCPUs (AMD EPYC).", "Our DFT code, r²SCAN DFPT Γ-point phonons, permittivity and Born charges with their ground state (12 atoms, 96 k-points, further k-points of its own for the field's response): 32 s on 16 vCPUs (AMD EPYC).", "pydefect, finite-size charge corrections, 47 runs: 2 to 3 s each on 4 vCPUs, summing to 1.7 min.", "Its runs, timed or not, include those on the perfect crystal, and the semilocal search for the defect's structures."]}}